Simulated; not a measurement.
{"formula": "Ga8SbAs7", "space_group": "F-43m", "property": "point defect", "of": {"defect": "As on Ga's site", "site": ["Ga", "16e", 0.1295, 0.1295, 0.1295]}, "method": {"name": "HSE06 supercell at one k-point, with the atoms relaxed from where r²SCAN left them after a search in PBEsol, and corrected for its size, with r²SCAN's changes of energy in a larger supercell of 128 atoms", "program": "VASP 6.6.1, with our DFT code for the band gap and the permittivities, and pydefect 0.10.1 for the correction", "known_error": "This sort of defect wasn't checked systematically, but donors' levels deeper than 0.1 eV were 0.3 eV from measured ones on average, and anion vacancies' 0.5 eV; those tests had no larger supercell and no relaxation in the hybrid."}, "notes": ["Only the nearest neighbours are listed, so longer bonds may be left out. An element's sites are numbered in the order in which the structure lists them.", "The remaining notes are on the crystal's structure and ground state.", "With spin–orbit coupling a gap in r²SCAN is usually too narrow, so it needn't be nearer the real one than the gap without."], "caution": "Some of these results are doubtful; see the notes after them.", "structure": {"cell": {"a": 11.455}, "sites": [["Ga", "16e", 0.1295, 0.1295, 0.1295], ["Ga", "16e", 0.6247, 0.6247, 0.6247], ["Sb", "4a", 0, 0, 0], ["As", "4b", 0.5, 0.5, 0.5], ["As", "24g", 0.0001, 0.25, 0.25]], "relaxed_in": "r²SCAN", "starting_structure": "an ordered model of a disordered alloy, made by putting other elements into a structure from the Materials Project or the Crystallography Open Database and relaxing it with the learned potential PET-OMat"}, "values": {"host_band_gap_eV": 0.91, "stable_charges": [2, 1, 0], "further_charges_may_be_stable": true, "transition_levels": [{"charges": "+2/+1", "above_valence_band_eV": 0.36, "below_conduction_band_eV": 0.55}, {"charges": "+1/0", "above_valence_band_eV": 0.69, "below_conduction_band_eV": 0.22}], "capture_of_a_carrier": {"charge_before": 2, "captures": "electron", "zero_phonon_line_eV": 0.55, "relaxation_energy_eV": 0.19, "mean_phonon_energy_meV": 22, "huang_rhys_factor": 8.3, "classical_barrier_to_nonradiative_capture_eV": 0.18, "emission_peak_if_radiative_eV": 0.36, "emission_width_at_300_K_eV": 0.24}}, "ground_state": {"method": "r²SCAN", "program": "our DFT code", "energy_above_hull_meV_per_atom": 18, "magnetic_order": "none"}, "notes_on_the_results": {"notes": ["Charges from +2 to 0 were calculated, in a supercell of 64 atoms whose images lie 11.5 Å apart. There, at one mean-value k-point, away from Γ, VASP relaxed 17 defect structures with PBEsol, and then, with r²SCAN, the best at each charge that the defect held. A relaxation stops, often at its first step in the second functional, once it is predicted to gain under 4 meV more in the first or 8 meV in the second, and that gain is counted. One that runs out of steps may have up to 50 meV left. The size correction (after Kumagai and Oba) uses a static permittivity of 13.2, from our DFT code's perturbation theory with r²SCAN. That functional gives this crystal a direct gap of only 0.55 eV, so the permittivity is a rough one, from a coarse k-mesh that avoids the points of high symmetry. Each of two sites of Ga had its own search through the charges. The numbers here are for the site Ga1, on which the defect costs least in r²SCAN, to within 0.05 eV, at a charge of 0.", "VASP then relaxed the perfect cell and three of the defect's structures in HSE06, on the same lattice. The perfect cell's atoms hardly moved. The valence-band top is the perfect cell's highest level, moved by r²SCAN's step from its k-point to the true top, and the gap of 0.9 eV is HSE06's by our DFT code. These values leave out spin–orbit coupling, which narrows the ground state's gap by 0.14 eV.", "With r²SCAN, VASP also relaxed the states that are stable or nearly so in a larger supercell, of 128 atoms whose images lie 16.2 Å apart, and corrected them likewise. That changed their energies by −0.01 eV at +2, −0.04 eV at +1 and −0.08 eV at 0. HSE06 wasn't run in that cell, and its energies at those charges are given the same changes.", "As the Fermi level rises through the gap, the defect's charge goes from +2 to +1, then 0. (+2/+1) lies 0.36 eV above the valence-band top and 0.55 eV below the conduction-band bottom. (+1/0) lies 0.69 eV above the valence-band top and 0.22 eV below the conduction-band bottom. No negative state was found to be stable in the gap.", "Counting from the valence-band top, the study from r²SCAN's energies, in the same gap, has (+2/+1) at 0.19 eV; (+1/0) at 0.56 eV.", "At a charge of +2, it has 3 As at 2.47 Å and 1 Sb at 2.60 Å, where Ga had 3 As at 2.45 Å and 1 Sb at 2.57 Å. At a charge of +1, with one unpaired electron and 66% of the atoms' spin on four As, it has 3 As at 2.51 to 2.55 Å and 1 Sb at 2.61 Å, where Ga had 3 As at 2.45 Å and 1 Sb at 2.57 Å. At a charge of 0, it has 3 As at 2.53 to 2.60 Å and 1 Sb at 2.61 Å, where Ga had 3 As at 2.45 Å and 1 Sb at 2.57 Å.", "The defect's own relaxation in HSE06 gained 0.01 eV at +2, 0.01 eV at +1 and 0.01 eV at 0.", "At a charge of +2 the defect can capture an electron from the conduction-band bottom, which frees 0.55 eV. The atoms then move, by 2.4 amu^½ Å in mass-weighted distance, and give 0.19 eV to phonons, so the emission peaks at 0.36 eV. Of that relaxation, 0.03 eV is the correction for the cell's size, mostly for the ions' polarisation beyond it. The motion and its forces are only those within the cell. By the forces that set off that motion, the phonons' mean energy is 22 meV, and so the Huang–Rhys factor is 8.3. That makes the band 0.15 eV wide at half its height in the cold, and 0.24 eV at 300 K. The two states' parabolas cross 0.18 eV up, which is the classical barrier to capture without light. Any error in HSE06's gap passes into these energies. Stiff modes rule the phonons' mean energy, so the Huang–Rhys factor is a lower bound. In our one test, HSE06 put the emission of C in GaN 0.6 eV too low.", "No run was made at a negative charge, since the search stops where PBEsol shows no level of the defect's own for more electrons, so such a state isn't ruled out. Not every starting structure settled in the search for a distortion that traps an electron at a charge of +2, so a lower state at a charge of +1 may have been missed.", "The levels on the other site are only for information, and are from r²SCAN's energies in the first supercell, counted from HSE06's valence-band top. On Ga2 it costs 0.15 eV more in mid-gap, and has (+1/0) at 0.21 eV.", "The remaining notes are on the crystal's structure and ground state.", "Without spin–orbit coupling, a narrow gap in r²SCAN of a compound of Sb, Te, Hg or Tl can be too wide as well as too narrow."]}, "run_times": {"this_property": ["Our DFT code, r²SCAN single point (16 atoms, 3×3×3 k-mesh): 9 s on 4 vCPUs (Intel Xeon Platinum 8488C).", "Our DFT code, HSE06 single point (16 atoms, 4×4×4 k-mesh): 40 s on 16 vCPUs (AMD EPYC).", "Our DFT code, r²SCAN single point with band energies (16 atoms, 4×4×4 k-mesh, bands at 4 k-points): 15 s on 4 vCPUs (Intel Xeon 6975P-C).", "Our DFT code, r²SCAN DFPT permittivity and Born charges with their ground state (16 atoms, 3×3×3 k-mesh): 7.4 min on 4 vCPUs (Intel Xeon Platinum 8175M).", "Our DFT code, r²SCAN DFPT Γ-point phonons with their ground state (16 atoms, 3×3×3 k-mesh): 15 min on 16 vCPUs (AMD EPYC).", "pydefect, finite-size charge corrections, 17 runs: 2 to 4 s each on 4 vCPUs (AMD EPYC), summing to 38 s.", "Its runs, timed or not, include those on the perfect crystal, and the semilocal search for the defect's structures."]}}